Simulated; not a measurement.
{"formula": "CaYAgAl", "space_group": "F-43m", "property": "orbital make-up of the electronic states", "method": {"name": "r²SCAN, with Löwdin's projections of the states", "program": "our DFT code", "known_error": "In our tests on 61 crystals, our DFT code and VASP agreed within 0.05 eV on a centre and 1 point on a share nine times in ten, but another choice of orbitals often changes a share by 10 to 60% of itself, and typically moves a centre by 0.1 eV, or by 0.3 for an early metal's d and 0.7 for a metal's p."}, "notes": ["Our DFT code projects the states on free atoms' orbitals, made orthogonal by Löwdin's method, and our own script averages over energy, so counts and shares are approximate.", "A shell's centre is the mean energy of the middle 80% of its filled states, over all its element's atoms, and its marks are the means around their 10% and 90% points. Its count includes its share of the bonds, so a formally empty shell has one too.", "Energies are from the Fermi level, and states are counted down to −12 eV, or −17 for Y 4d and Al 3p. A shell may have gaps between its marks, so its centre is a mean and needn't be a level. Weight in a distant band can pull a mark far out, and the centre too.", "Densities of states are of both spins, and are converged to about 5%, except beside narrow peaks and in dips. Those at the Fermi level are averaged over about 0.1 eV, so beside a steep edge they take in its tail.", "The rest of the states lies in shells that aren't named, such as most elements' outer s, or in no orbital, as between the atoms. Most metals' empty p shells aren't projected on, so their neighbours' counts and shares take in part of that weight.", "The empty d shell of Ca is projected on for the shares, and not for the counts.", "The d shells of Ca and Y are wide enough to take in part of the neighbours' states, so their weight in the filled states and at the Fermi level can be too high."], "values": {"filled_shells": {"Y 4d": {"electrons_per_atom": 2.2, "centre_eV": -1.69, "lower_mark_eV": -4.7, "upper_mark_eV": -0.3}, "Ag 4d": {"electrons_per_atom": 9.8, "centre_eV": -4.89, "lower_mark_eV": -5.1, "upper_mark_eV": -4.6}, "Al 3p": {"electrons_per_atom": 2.9, "centre_eV": -1.37, "lower_mark_eV": -3.7, "upper_mark_eV": -0.3}}, "states_at_the_fermi_level_per_eV_per_atom": 0.58, "mean_states_per_eV_per_atom_in_ranges_from_the_fermi_level": {"−1.5 to 0 eV": 0.69, "−0.3 to 0 eV": 0.55, "0 to 0.3 eV": 0.5, "0 to 1.5 eV": 0.54}, "shares_at_the_fermi_level_percent": {"Y 4d": 35, "Al 3p": 33, "Ca 3d": 16, "Ag 4d": 3, "the rest": 12}, "states_at_the_fermi_level_per_eV_per_atom_of_its_element": {"Ca 3d": 0.38, "Y 4d": 0.81, "Ag 4d": 0.077, "Al 3p": 0.77}}, "structure": {"cell": {"a": 7.323}, "sites": [["Ca", "4a", 0, 0, 0], ["Y", "4b", 0.5, 0.5, 0.5], ["Ag", "4c", 0.25, 0.25, 0.25], ["Al", "4d", 0.75, 0.75, 0.75]], "relaxed_in": "r²SCAN", "starting_structure": "a calculated one from the Alexandria database"}, "ground_state": {"method": "r²SCAN", "program": "our DFT code", "energy_above_hull_meV_per_atom": 82, "magnetic_order": "none"}, "notes_on_the_results": {"notes": ["Within 1.5 eV of the Fermi level the density of states, per eV and atom and averaged over about 0.1 eV, is highest (0.84) at −0.85 eV. It stays above half of that from −1.43 to +0.18 eV. Within 1.5 eV of the Fermi level it is lowest (0.22) at +0.40 eV."]}, "run_times": {"this_property": ["Our DFT code, r²SCAN single point with density of states, 2 runs (4 atoms, 9×9×9 k-mesh, 16×16×16 k-mesh for the density of states): 15 to 18 s each on 4 vCPUs.", "Of these, the runs added for the analysis of the shells (methods run: r²SCAN) used 72 vCPU-seconds.", "Of these, the runs added for the analysis of the Fermi level (methods run: r²SCAN) used 60 vCPU-seconds.", "A calculation may also rest on runs that weren't added for it."]}}